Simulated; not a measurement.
{"formula": "BaB6", "space_group": "Pm-3m", "property": "orbital make-up of the electronic states", "method": {"name": "r²SCAN, with Löwdin's projections of the states", "program": "our DFT code", "known_error": "In our tests on 61 crystals, our DFT code and VASP agreed within 0.05 eV on a centre and 1 point on a share nine times in ten, but another choice of orbitals often changes a share by 10 to 60% of itself, and typically moves a centre by 0.1 eV, or by 0.3 for an early metal's d and 0.7 for a metal's p."}, "notes": ["Our DFT code projects the states on free atoms' orbitals, made orthogonal by Löwdin's method, and our own script averages over energy, so counts and shares are approximate.", "A shell's centre is the mean energy of the middle 80% of its filled states, over all its element's atoms, and its marks are the means around their 10% and 90% points. Its count includes its share of the bonds, so a formally empty shell has one too.", "Energies are from the Fermi level, and states are counted down to −17 eV. A shell may have gaps between its marks, so its centre is a mean and needn't be a level. Weight in a distant band can pull a mark far out, and the centre too.", "Densities of states are of both spins, and are converged to about 5%, except beside narrow peaks and in dips. Those at the Fermi level are averaged over about 0.1 eV, so beside a steep edge they take in its tail.", "The rest of the states lies in shells that aren't named, such as most elements' outer s, or in no orbital, as between the atoms. Most metals' empty p shells aren't projected on, so their neighbours' counts and shares take in part of that weight.", "The empty d shell of Ba is projected on for the shares, and not for the counts.", "The d shell of Ba is wide enough to take in part of the neighbours' states, so its weight at the Fermi level can be too high.", "These states are calculated without spin–orbit coupling, which would split Ba 5p."], "caution": "The crystal's structure or ground state is in some doubt; see the notes after the results.", "values": {"filled_shells": {"Ba 5p": {"electrons_per_atom": 5.9, "centre_eV": -12.29, "lower_mark_eV": -12.9, "upper_mark_eV": -8.7}, "B 2p": {"electrons_per_atom": 2.5, "centre_eV": -4.05, "lower_mark_eV": -11.0, "upper_mark_eV": -1.2}}, "states_at_the_fermi_level_per_eV_per_atom": 0.01, "mean_states_per_eV_per_atom_in_ranges_from_the_fermi_level": {"−1.5 to 0 eV": 0.23, "−0.3 to 0 eV": 0.04, "0 to 0.3 eV": 0.009, "0 to 1.5 eV": 0.036}, "shares_at_the_fermi_level_percent": {"B 2p": 81, "Ba 5d": 18, "the rest": 1}, "states_at_the_fermi_level_per_eV_per_atom_of_its_element": {"Ba 5d": 0.012, "B 2p": 0.009}}, "structure": {"cell": {"a": 4.268}, "sites": [["Ba", "1a", 0, 0, 0], ["B", "6f", 0.2058, 0.5, 0.5]], "relaxed_in": "r²SCAN", "starting_structure": "a measured one from the Crystallography Open Database"}, "ground_state": {"method": "r²SCAN", "program": "our DFT code", "energy_above_hull_meV_per_atom": 0, "magnetic_order": "none"}, "notes_on_the_results": {"notes": ["Within 1.5 eV of the Fermi level the density of states, per eV and atom and averaged over about 0.1 eV, is highest (0.56) at the lower end of that range. Within 1.5 eV of the Fermi level it is lowest (0.004) at +0.05 eV.", "The remaining notes are on the crystal's structure and ground state.", "The ground state's bands, in r²SCAN, touch or overlap only slightly, and that functional can close a real gap."]}, "run_times": {"this_property": ["Our DFT code, r²SCAN single point with density of states, 2 runs (7 atoms, 7×7×7 k-mesh, 15×15×15 k-mesh for the density of states): 6 to 7 s each on 4 vCPUs (Intel Xeon).", "Of these, the runs added for the analysis of the shells used 28 vCPU-seconds.", "Of these, the runs added for the analysis of the Fermi level used 24 vCPU-seconds."]}}